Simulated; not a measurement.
{"formula": "CsNO3", "space_group": "Pmmn", "property": "band gap under pressure", "method": {"name": "r²SCAN, from cells of slightly less and more volume with the shape and atoms relaxed, at 0 K", "program": "dft", "known_error": "In our tests of r²SCAN on nine mostly stiff crystals without moments, the gap's dE/d ln V was on average 1.0 eV from the measured one and its dE/dP 7 meV per GPa, though a soft crystal's error per GPa can be many times that."}, "notes": ["The remaining notes are on the crystal's structure and ground state.", "The gap in r²SCAN is typically 20 to 30% too narrow, by our tests."], "caution": "Some of these results are doubtful; see the notes after them.", "structure": {"origin_choice": 2, "cell": {"a": 5.591, "b": 6.173, "c": 5.087}, "sites": [["Cs", "2a", 0.25, 0.25, 0.0991], ["N", "2b", 0.25, 0.75, 0.4921], ["O", "2b", 0.25, 0.75, 0.245], ["O", "4e", 0.25, 0.5741, 0.6153]], "relaxed_in": "r²SCAN", "starting_structure": "a calculated one from the Materials Project"}, "values": {"gap_slope_with_pressure_meV_per_GPa": -11.3, "gap_slope_with_log_volume_eV": 0.22, "least_direct_gap_slope_with_log_volume_eV": 0.22, "hydrostatic_bulk_modulus_GPa": 19.0}, "measured": ["Measured on CsNO3 (P31): bulk modulus 19.2 GPa."], "ground_state": {"method": "r²SCAN", "program": "dft", "energy_above_hull_meV_per_atom": 0, "band_gap_eV": 3.73, "magnetic_order": "none"}, "notes_on_the_results": {"notes": ["With 2% less and more volume (steps of 0.02 in ln V), and the shape and atoms relaxed, the pressure changes by +0.40 and −0.36 GPa, which is a bulk modulus of 19.0 GPa. Each 1% of volume changes a by 0.54%, b by 0.27% and c by 0.19%.", "The r²SCAN gap changes by −4 meV when squeezed and by +4 meV when stretched, so dE/d ln V is 0.22 eV and dE/dP is −11.3 meV per GPa.", "The gap stays direct, so the least direct gap has nearly the same slope.", "A slope of under 1 eV in the volume is within the method's error, so even its sign is unsure."]}, "run_times": {"this_property": ["r²SCAN relaxation in a fixed cell, 6 runs (10 atoms, 240 k-points): from 8 s (2 steps) to 18 s (5 steps) on 16 vCPUs (AMD EPYC), summing to 63 s.", "r²SCAN single point with band energies, 3 runs (10 atoms, 54 k-points): from 9 s (bands at 57 k-points) to 10 s (bands at 60 k-points) on 4 vCPUs (AMD EPYC), summing to 29 s.", "Together these used 19 vCPU-minutes."]}}